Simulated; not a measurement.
{"formula": "SiC", "space_group": "P3m1", "property": "effective masses", "method": {"name": "r²SCAN without spin–orbit coupling or phonons, as the bare bands' conductivity masses, averaged over each edge's carriers at 300 K", "program": "Our DFT code and BoltzTraP2 26.3.1", "known_error": "In our tests against HSE06 with spin–orbit coupling, r²SCAN's mean masses were 8% off for the electrons of 12 semiconductors and 13% off for the holes of nine, which were mostly too light."}, "notes": ["A carrier's mass is the harmonic mean over directions.", "The distance to the next band is the least at one k-point, among the states within 0.1 eV of the edge.", "Values are capped at 50 mₑ. A heavier mass is only rough, and the interpolation's noise can make it far too light.", "The remaining notes are on the crystal's structure and ground state.", "The gap in r²SCAN is typically 20 to 30% too narrow, by our tests."], "caution": "The crystal's structure or ground state is in some doubt; see the notes after the results.", "values": {"electron_mass_mₑ": 0.5, "electron_masses_by_direction_mₑ": {"in the ab plane": 0.34, "along c": "over 50"}, "electron_density_of_states_mass_mₑ": 0.66, "effective_density_of_conduction_states_at_300_K_per_cm3": 1.3e+19, "conduction_bottom_at": "M", "distance_to_the_next_conduction_band_eV": 0.14, "hole_mass_mₑ": 1.7, "hole_masses_by_direction_mₑ": {"in the ab plane": 1.2, "along c": 6.3}, "hole_density_of_states_mass_mₑ": 1.9, "effective_density_of_valence_states_at_300_K_per_cm3": 6.6e+19, "valence_top_at": "Γ", "distance_to_the_next_valence_band_eV": 0.0}, "measured": ["Measured on SiC (alpha, wurtzite, P63mc): electron mass 0.6 m_e (300 K).", "Measured on SiC (4H, P63mc): electron mass 0.42 m_e (in the basal plane, 298 K).", "Measured on SiC (phase not stated): electron mass 0.6 m_e.", "Measured on SiC (6H, P63mc): electron mass 0.42 m_e (in the basal plane).", "Measured on SiC (6H, P63mc): electron mass 0.42 m_e (in the basal plane, geometric mean of the M-Gamma and M-K masses).", "Measured on SiC (phase not stated): hole mass 1 m_e.", "Measured on SiC (4H, P63mc): hole mass 0.66 m_e (in the basal plane, 298 K).", "Measured on SiC (4H, P63mc): hole mass 1.75 m_e (along c).", "Measured on SiC (4H, P63mc): hole mass 1 m_e (density-of-states).", "Measured on SiC (4H, P63mc): hole mass 0.66 m_e (in the basal plane, uppermost valence band, optically detected cyclotron resonance).", "Measured on SiC (phase not stated): hole mass 1 m_e (mean value).", "Measured on SiC (4H, P63mc): hole mass 0.66 m_e (in the basal plane).", "Measured on SiC (4H, P63mc): hole mass 1.75 m_e (along c, uppermost valence band, optically detected cyclotron resonance)."], "structure": {"cell": {"a": 3.079, "c": 90.638}, "sites": [["Si", "1a", 0, 0, 0], ["Si", "1a", 0, 0, 0.0556], ["Si", "1a", 0, 0, 0.1112], ["Si", "1a", 0, 0, 0.2222], ["Si", "1a", 0, 0, 0.2778], ["Si", "1a", 0, 0, 0.3889], ["Si", "1a", 0, 0, 0.4445], ["Si", "1a", 0, 0, 0.5556], ["Si", "1a", 0, 0, 0.6667], ["Si", "1a", 0, 0, 0.7223], ["Si", "1a", 0, 0, 0.8333], ["Si", "1a", 0, 0, 0.8889], ["Si", "1b", "1/3", "2/3", 0.0278], ["Si", "1b", "1/3", "2/3", 0.1389], ["Si", "1b", "1/3", "2/3", 0.1945], ["Si", "1b", "1/3", "2/3", 0.3056], ["Si", "1b", "1/3", "2/3", 0.3612], ["Si", "1b", "1/3", "2/3", 0.4722], ["Si", "1b", "1/3", "2/3", 0.5278], ["Si", "1b", "1/3", "2/3", 0.6111], ["Si", "1b", "1/3", "2/3", 0.6945], ["Si", "1b", "1/3", "2/3", 0.7778], ["Si", "1b", "1/3", "2/3", 0.8611], ["Si", "1b", "1/3", "2/3", 0.9445], ["Si", "1c", "2/3", "1/3", 0.0834], ["Si", "1c", "2/3", "1/3", 0.1667], ["Si", "1c", "2/3", "1/3", 0.25], ["Si", "1c", "2/3", "1/3", 0.3334], ["Si", "1c", "2/3", "1/3", 0.4167], ["Si", "1c", "2/3", "1/3", 0.5], ["Si", "1c", "2/3", "1/3", 0.5833], ["Si", "1c", "2/3", "1/3", 0.6389], ["Si", "1c", "2/3", "1/3", 0.75], ["Si", "1c", "2/3", "1/3", 0.8056], ["Si", "1c", "2/3", "1/3", 0.9167], ["Si", "1c", "2/3", "1/3", 0.9723], ["C", "1a", 0, 0, 0.0208], ["C", "1a", 0, 0, 0.0764], ["C", "1a", 0, 0, 0.132], ["C", "1a", 0, 0, 0.2431], ["C", "1a", 0, 0, 0.2987], ["C", "1a", 0, 0, 0.4097], ["C", "1a", 0, 0, 0.4653], ["C", "1a", 0, 0, 0.5764], ["C", "1a", 0, 0, 0.6875], ["C", "1a", 0, 0, 0.7431], ["C", "1a", 0, 0, 0.8542], ["C", "1a", 0, 0, 0.9098], ["C", "1b", "1/3", "2/3", 0.0487], ["C", "1b", "1/3", "2/3", 0.1597], ["C", "1b", "1/3", "2/3", 0.2153], ["C", "1b", "1/3", "2/3", 0.3264], ["C", "1b", "1/3", "2/3", 0.382], ["C", "1b", "1/3", "2/3", 0.4931], ["C", "1b", "1/3", "2/3", 0.5487], ["C", "1b", "1/3", "2/3", 0.632], ["C", "1b", "1/3", "2/3", 0.7154], ["C", "1b", "1/3", "2/3", 0.7987], ["C", "1b", "1/3", "2/3", 0.882], ["C", "1b", "1/3", "2/3", 0.9654], ["C", "1c", "2/3", "1/3", 0.1043], ["C", "1c", "2/3", "1/3", 0.1876], ["C", "1c", "2/3", "1/3", 0.2709], ["C", "1c", "2/3", "1/3", 0.3543], ["C", "1c", "2/3", "1/3", 0.4376], ["C", "1c", "2/3", "1/3", 0.5209], ["C", "1c", "2/3", "1/3", 0.6042], ["C", "1c", "2/3", "1/3", 0.6598], ["C", "1c", "2/3", "1/3", 0.7708], ["C", "1c", "2/3", "1/3", 0.8264], ["C", "1c", "2/3", "1/3", 0.9375], ["C", "1c", "2/3", "1/3", 0.9931]], "relaxed_in": "r²SCAN", "starting_structure": "a measured one from the Crystallography Open Database"}, "ground_state": {"method": "r²SCAN", "program": "our DFT code", "energy_above_hull_meV_per_atom": 0, "magnetic_order": "none"}, "notes_on_the_results": {"notes": ["Electrons, whose edge lies at M: 0.34 mₑ in the ab plane and over 100000 along c, with a harmonic mean of 0.50. Their density-of-states mass, with all bands and valleys, is 0.66 mₑ. At the edge's own wavevector, the next band lies 0.15 eV higher. Among the states within 0.1 eV of the edge, that vertical distance falls to about 0.14 eV.", "Two bands meet at the valence top.", "The interpolation failed our checks on a uniform k-mesh of 169 points, so these masses are from one of 361, with any finer points near the band edges.", "The remaining notes are on the crystal's structure and ground state.", "Another structure of this formula is level with the crystal within the error of its estimate. The estimate rests on a stored DFT result in VASP's r²SCAN, shifted by a fit to the scale of our DFT code's r²SCAN. Only the shift depends on a structure that a learned potential relaxed."]}, "run_times": {"this_property": ["Our DFT code, r²SCAN single point with band energies, 12 runs (72 atoms, 64 k-points): from 32 s (bands at 5 k-points) to 7.5 min (bands at 320 k-points) on 16 vCPUs (AMD EPYC), summing to 40 min.", "BoltzTraP2, band interpolation and Boltzmann transport (72 atoms, 46 bands, 38 irreducible k-points): 16 s on 4 vCPUs (Intel Xeon).", "BoltzTraP2, band interpolation and Boltzmann transport (72 atoms, 46 bands, 425 irreducible k-points): 3.0 min on 32 vCPUs (Intel Xeon).", "Together these used 12 vCPU-hours."]}}